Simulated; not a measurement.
{"formula": "Ba2ZnBi2", "space_group": "Cmc2_1", "property": "spin–orbit splittings at the band edges", "method": {"name": "r²SCAN with spin–orbit coupling", "program": "dft", "known_error": "In our tests on 11 semiconductors with no atom heavier than tellurium, r²SCAN's split-off energies were typically 5% under the measured ones (in Carrier and Wei, arXiv:cond-mat/0403409), while its gaps are usually too narrow, and its spin splittings have had only one test against measurement (Sakano et al., arXiv:1205.3005)."}, "notes": ["The bands, and so the gap, were made self-consistent with spin–orbit coupling, with no atom moved.", "The remaining notes are on the crystal's structure and ground state.", "Without spin–orbit coupling, the gap in r²SCAN+rVV10 of a compound of Pb, Bi or Po can be far wider than the real one, as it is in PbTe and Bi₂Te₃.", "With spin–orbit coupling a gap in r²SCAN+rVV10 is usually too narrow, so it needn't be nearer the real one than the gap without."], "structure": {"cell": {"a": 4.893, "b": 18.263, "c": 8.443}, "sites": [["Ba", "4a", 0, 0.0291, 0], ["Ba", "4a", 0, 0.2103, 0.3168], ["Zn", "4a", 0, 0.4143, 0.1463], ["Bi", "4a", 0, 0.1619, 0.7154], ["Bi", "4a", 0, 0.4344, 0.7917]], "relaxed_in": "r²SCAN+rVV10", "starting_structure": "a calculated one from the Open Quantum Materials Database"}, "values": {"r²SCAN_gap_without_the_coupling_eV": 0.16, "r²SCAN_gap_with_the_coupling_eV": 0.0}, "ground_state": {"method": "r²SCAN+rVV10", "program": "dft", "energy_above_hull_meV_per_atom": 55, "magnetic_order": "none"}, "notes_on_the_results": {"notes": ["With the coupling any gap is under 0.05 eV in this functional, so there are no band edges to tell of.", "The remaining notes are on the crystal's structure and ground state.", "The crystal lies 55 meV per atom above another structure of this formula, a measured one (COD 4315627) in space group Ibam."]}, "run_times": {"this_property": ["r²SCAN single point, 2 runs (10 atoms): 10 s (24 k-points) and 20 s (144 k-points) on 4 vCPUs (Intel Xeon).", "r²SCAN single point with band energies (10 atoms, 60 k-points, bands at 102 k-points): 17 s on 16 vCPUs (AMD EPYC).", "r²SCAN single point with band energies, 2 runs (10 atoms, 60 k-points, bands at 4 k-points): 13 to 15 s each on 4 vCPUs (Intel Xeon).", "r²SCAN+SOC single point with band energies (10 atoms, 48 k-points, with a search for the band edges over many further k-points): 56 s on 16 vCPUs (AMD EPYC).", "Together these used 23 vCPU-minutes."]}}